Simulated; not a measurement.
{"formula": "BiTiAsO5", "space_group": "P-1", "property": "Bader charges", "method": {"name": "r²SCAN+rVV10, with Bader's analysis of the density", "program": "our DFT code", "known_error": "In our tests on over 100 crystals, our DFT code's and VASP's mean charges of an element differed by 0.01 e in the median, and by about 0.3 e at most, in perchlorates, where our DFT code's match a calculation with all the electrons."}, "notes": ["Sites are numbered by element in the order of the structure's list, and are given only where an element's atoms differ by 0.05 e or more.", "A Bader charge is not an oxidation state: in a salt it's usually smaller, and in an alloy it also counts how the atoms share the space.", "Our own script averages the atoms' charges, and gives any maximum of the density on a bond between two like atoms of a non-metal or metalloid to those atoms.", "The values leave out spin–orbit coupling.", "The remaining notes are on the crystal's structure and ground state.", "Without spin–orbit coupling, a wide gap in r²SCAN+rVV10 of an oxide of Bi is typically within about 10% of the measured edge of absorption."], "caution": "The crystal's structure or ground state is in some doubt; see the notes after the results.", "structure": {"cell": {"a": 5.085, "b": 6.708, "c": 7.444, "alpha": 69.3, "beta": 77.16, "gamma": 70.77}, "sites": [["Bi", "2i", 0.0667, 0.1798, 0.2544], ["Ti", "2i", 0.348, 0.1609, 0.6421], ["As", "2i", 0.3179, 0.6083, 0.1881], ["O", "2i", 0.0458, 0.8285, 0.2552], ["O", "2i", 0.2241, 0.3817, 0.3764], ["O", "2i", 0.2727, 0.949, 0.5059], ["O", "2i", 0.3967, 0.3892, 0.7142], ["O", "2i", 0.4817, 0.9325, 0.8399]], "relaxed_in": "r²SCAN+rVV10", "starting_structure": "a calculated one from the Open Quantum Materials Database"}, "values": {"mean_charges_e": {"Bi": 1.96, "Ti": 2.32, "As": 1.79, "O": -1.21}, "charges_of_unlike_sites_e": {"O1": -1.25, "O2": -1.25, "O3": -1.24, "O4": -1.21, "O5": -1.11}, "mean_basin_volumes_Å3": {"Bi": 20.8, "Ti": 7.1, "As": 15.7, "O": 13.6}}, "ground_state": {"method": "r²SCAN+rVV10", "program": "our DFT code", "energy_above_hull_meV_per_atom": 73, "magnetic_order": "none"}, "notes_on_the_results": {"notes": ["The remaining notes are on the crystal's structure and ground state.", "Started from a learned potential's guess instead, DFT relaxes the crystal into another form, with space group P-1 and 13.48 Å³ per atom, which is 25 meV per atom lower, and which the energy above the hull doesn't count."]}, "run_times": {"this_property": ["Our DFT code, r²SCAN+rVV10 single point with Bader charges (16 atoms, 192 k-points): 20 s on 16 vCPUs (AMD EPYC)."]}}